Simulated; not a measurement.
{"formula": "Sc3B5O12", "space_group": "Pmna", "property": "orbital make-up of the electronic states", "method": {"name": "r²SCAN, with Löwdin's projections of the states", "program": "our DFT code", "known_error": "In our tests on 61 crystals, our DFT code and VASP agreed within 0.05 eV on a centre and 1 point on a share nine times in ten, but another choice of orbitals often changes a share by 10 to 60% of itself, and typically moves a centre by 0.1 eV, or by 0.3 for an early metal's d and 0.7 for a metal's p."}, "notes": ["Our DFT code projects the states on free atoms' orbitals, made orthogonal by Löwdin's method, and our own script averages over energy, so counts and shares are approximate.", "A shell's centre is the mean energy of the middle 80% of its filled states, over all its element's atoms, and its marks are the means around their 10% and 90% points. Its count includes its share of the bonds, so a formally empty shell has one too.", "What a shell has below the lowest energy that is counted, as in the 2s bands of N, O and F, is left out, so its count can be short.", "Energies are from the valence-band top, and states are counted down to −12 eV. A shell may have gaps between its marks, so its centre is a mean and needn't be a level. Weight in a distant band can pull a mark far out, and the centre too.", "The shares of the highest filled and the lowest empty state are means over any states that are degenerate with them. Those within 0.3 eV can differ, since a flatter band nearby can outweigh that state.", "The rest of the states lies in shells that aren't named, such as most elements' outer s, or in no orbital, as between the atoms. Most metals' empty p shells aren't projected on, so their neighbours' counts and shares take in part of that weight.", "The d shell of Sc is wide enough to take in part of the neighbours' states, so its weight in the filled states can be too high.", "The remaining notes are on the crystal's structure and ground state.", "The gap in r²SCAN is typically 20 to 30% too narrow, by our tests."], "structure": {"cell": {"a": 12.436, "b": 4.433, "c": 12.22}, "sites": [["Sc", "4e", 0.1299, 0, 0], ["Sc", "8i", 0.1358, 0.0135, 0.3047], ["B", "4f", 0.3375, 0.5, 0], ["B", "4h", 0, 0.4613, 0.369], ["B", "4h", 0, 0.4677, 0.1456], ["B", "8i", 0.2022, 0.4572, 0.8502], ["O", "4g", 0.25, 0.6794, 0.25], ["O", "4h", 0, 0.2247, 0.6451], ["O", "4h", 0, 0.2385, 0.0639], ["O", "4h", 0, 0.3002, 0.2573], ["O", "8i", 0.0944, 0.3283, 0.8579], ["O", "8i", 0.0967, 0.3347, 0.4219], ["O", "8i", 0.2038, 0.2213, 0.1531], ["O", "8i", 0.2332, 0.2963, 0.5625]], "relaxed_in": "r²SCAN", "starting_structure": "a calculated one from the Materials Project"}, "values": {"filled_shells": {"Sc 3d": {"electrons_per_atom": 1.1, "centre_eV": -2.97, "lower_mark_eV": -6.1, "upper_mark_eV": -1.0}, "B 2p": {"electrons_per_atom": 1.0, "centre_eV": -5.63, "lower_mark_eV": -8.2, "upper_mark_eV": -3.3}, "O 2p": {"electrons_per_atom": 4.9, "centre_eV": -3.27, "lower_mark_eV": -7.0, "upper_mark_eV": -0.8}}, "shares_within_0.3_eV_of_the_valence_band_top_percent": {"O 2p": 94, "Sc 3d": 3, "B 2p": 1, "the rest": 2}, "shares_within_0.3_eV_of_the_conduction_band_bottom_percent": {"Sc 3d": 89, "O 2p": 6, "B 2p": 1, "the rest": 3}, "shares_of_the_highest_filled_state_percent": {"O 2p": 95, "Sc 3d": 3, "B 2p": 1, "the rest": 1}, "shares_of_the_lowest_empty_state_percent": {"Sc 3d": 87, "O 2p": 6, "the rest": 6}}, "ground_state": {"method": "r²SCAN", "program": "our DFT code", "energy_above_hull_meV_per_atom": 0, "magnetic_order": "none"}, "run_times": {"this_property": ["Our DFT code, r²SCAN single point with density of states (80 atoms, 54 k-points, 325-point k-mesh for the density of states): 2.7 min on 16 vCPUs (AMD EPYC)."]}}